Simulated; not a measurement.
{"formula": "Na4AgCl5", "space_group": "Immm", "property": "spin–orbit splittings at the band edges", "method": {"name": "r²SCAN with spin–orbit coupling", "program": "dft", "known_error": "In our tests on 11 semiconductors with no atom heavier than tellurium, r²SCAN's split-off energies were typically 5% under the measured ones (in Carrier and Wei, arXiv:cond-mat/0403409), while its gaps are usually too narrow, and its spin splittings have had only one test against measurement (Sakano et al., arXiv:1205.3005)."}, "notes": ["The bands, and so the gap, were made self-consistent with spin–orbit coupling, with no atom moved.", "The crystal has an inversion, which with time reversal keeps every level twofold, so no band's spins are split.", "Coordinates of k are in the reciprocal axes of the conventional cell.", "The remaining notes are on the crystal's structure and ground state.", "r²SCAN puts Cu's and Ag's filled d levels too high, so such a compound's gap is typically 1 to 2 eV too narrow, and can close."], "structure": {"cell": {"a": 3.966, "b": 5.591, "c": 19.746}, "sites": [["Na", "4i", 0, 0, 0.1998], ["Na", "4i", 0, 0, 0.401], ["Ag", "2a", 0, 0, 0], ["Cl", "2d", 0.5, 0, 0.5], ["Cl", "4j", 0.5, 0, 0.0993], ["Cl", "4j", 0.5, 0, 0.3002]], "relaxed_in": "r²SCAN", "starting_structure": "a calculated one from the Materials Project"}, "values": {"r²SCAN_gap_without_the_coupling_eV": 3.33, "r²SCAN_gap_with_the_coupling_eV": 3.31, "valence_top_at": "near k = (0.24, 0.5, 0.01)", "conduction_bottom_at": "Γ", "valence_spin_splitting_meV": 0, "valence_spin_splitting_coefficient_α_eV_Å": 0, "conduction_spin_splitting_meV": 0, "conduction_spin_splitting_coefficient_α_eV_Å": 0}, "ground_state": {"method": "r²SCAN", "program": "dft", "energy_above_hull_meV_per_atom": 2, "magnetic_order": "none"}, "notes_on_the_results": {"notes": ["Without the coupling, neither edge is a threefold level that lies clear of the other bands, so no split-off energy is given."]}, "run_times": {"this_property": ["r²SCAN+SOC single point with band energies (10 atoms, 40 k-points, with a search for the band edges over many further k-points): 12 s on 16 vCPUs (AMD EPYC)."]}}